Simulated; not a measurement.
{"formula": "AgCo(SO4)2", "space_group": "C2/m", "property": "electric field gradients and quadrupole couplings", "method": {"name": "r²SCAN+U (U = 2.3 eV on Co)", "program": "dft", "known_error": "In our tests on 74 crystals, none a known magnet or with a U, 83 quadrupole couplings lay typically 10% from the measured ones, but small ones can be far off, and in four salts with nearly degenerate d orbitals Fe's Mössbauer splittings were mostly 1.6 to 3 times too large."}, "notes": ["The gradients are for atoms at rest. Vzz is the tensor's principal value of largest size. A coupling is the size of eQVzz/h, for the isotope's tabulated quadrupole moment Q (Stone, IAEA, INDC(NDS)-0833, 2021). A site's number counts its element's sites in the structure's order.", "The gradients are those of the magnetic state, whose order, uneven filling of the orbitals or slight distortion can give a site a gradient or an asymmetry that the structure's symmetry forbids. Where it makes a site's atoms differ, the largest is given. An NQR line leaves out the hyperfine field of that order, which would split it.", "The remaining notes are on the crystal's structure and ground state.", "r²SCAN+U can choose the wrong magnetic order, or give one to a crystal that really has none."], "caution": "Some of these results are doubtful; see the notes after them.", "structure": {"cell": {"a": 8.078, "b": 5.28, "c": 6.908, "beta": 93.73}, "sites": [["Ag", "2a", 0, 0, 0], ["Co", "2c", 0, 0, 0.5], ["S", "4i", 0.3493, 0, 0.2681], ["O", "4i", 0.2409, 0, 0.428], ["O", "4i", 0.2592, 0, 0.0747], ["O", "8j", 0.0423, 0.2704, 0.7205]], "relaxed_in": "r²SCAN+U (U = 2.3 eV on Co)", "starting_structure": "a calculated one, made by putting other elements into a structure from the Materials Project or the Crystallography Open Database and relaxing it with the learned potential PET-OMat"}, "values": {"sites": {"Ag": {"Vzz_1e21_V_per_m2": 11.4, "asymmetry": 0.4}, "Co": {"Vzz_1e21_V_per_m2": 9.74, "asymmetry": 0.31, "Vzz_axis": "at 64° to its shortest bond (to O)", "isotope": "59Co", "quadrupole_coupling_size_MHz": 98.9, "highest_NQR_line_MHz": 21.0}, "S": {"Vzz_1e21_V_per_m2": 0.31, "asymmetry": 0.62, "isotope": "33S", "quadrupole_coupling_size_MHz": 0.528, "highest_NQR_line_MHz": 0.28}, "O1": {"Vzz_1e21_V_per_m2": 14.0, "asymmetry": 0.28, "isotope": "17O", "quadrupole_coupling_size_MHz": 8.68, "highest_NQR_line_MHz": 2.56}, "O2": {"Vzz_1e21_V_per_m2": 13.8, "asymmetry": 0.64, "isotope": "17O", "quadrupole_coupling_size_MHz": 8.52, "highest_NQR_line_MHz": 2.39}, "O3": {"Vzz_1e21_V_per_m2": 13.8, "asymmetry": 0.42, "isotope": "17O", "quadrupole_coupling_size_MHz": 8.55, "highest_NQR_line_MHz": 2.49}}}, "ground_state": {"method": "r²SCAN+U", "program": "dft", "energy_above_hull_meV_per_atom": 5, "magnetic_order": "antiferromagnetic", "kind_of_order_is_decided_in_this_method": false}, "notes_on_the_results": {"notes": ["By Löwdin's projections, Co's d orbitals hold 7.16 electrons, and dxy + dx²−y² − (dxz + dyz)/2 − dz² is +0.34, with z along the axis of Vzz. These counts move charge from anions to cations, so they compare only between sites with like neighbours, and to about 0.03 electron. A positive imbalance makes Vzz more positive, but uneven p orbitals, which aren't counted, often outweigh it.", "At Ag, S, O1, O2 and O3, a coarser mesh of k-points may change the gradient by up to a quarter, or by 0.04 × 10²¹ V/m² where it is small.", "The remaining notes are on the crystal's structure and ground state.", "The magnetic order is undecided, since the lowest states are too close to rank with confidence.", "The electrons with a U may settle in several states, and this is the lowest that a search found in this cell.", "The crystal comes out as a metal with its U, which suits insulators: a U favours moments, and an order of charges or orbitals that would open a gap can be missed."]}, "run_times": {"this_property": ["r²SCAN+U single point with electric field gradients, 2 runs (24 atoms, spin-polarised): 79 s (294 k-points) and 3.4 min (630 k-points) on 16 vCPUs (AMD EPYC).", "r²SCAN+U single point (24 atoms, 294 k-points, spin-polarised): 86 s on 16 vCPUs (AMD EPYC).", "Together these used 98 vCPU-minutes."]}}